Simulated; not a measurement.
{"formula": "CoCrO3", "space_group": "R-3", "property": "relaxed structure and formation energy", "method": {"name": "r²SCAN+U (U = 2.3 eV on Co and 1 eV on Cr)", "program": "dft", "known_error": "On oxides and halides with a U in our tests, it missed measured formation enthalpies by 0.03 eV per atom and volumes by 1% on average. Its competing phases and elements may have used one too. Put on one zero, their energies agreed within 0.13 meV per atom in nine of ten, but about one magnetic run in fifty ended in another state."}, "notes": ["A learned potential took the relaxation's first steps, and DFT finished it. No distortion of lower symmetry was looked for, except any that an order of spins or orbitals brings, so the crystal may be unstable against one.", "The hull is built from a list of measured and predicted phases of these elements, in the same method. Most of those were relaxed by a learned potential and then loosely by DFT, which in a few left the potential's cell as it was.", "The energies of the metals with a U, and of O₂, F₂ and Cl₂, each have a shift that is fitted to measured formation enthalpies.", "The formation energy is relative to Co's fitted energy, Cr's fitted energy and O₂'s fitted energy.", "Our list of phases has no other structure of this formula, so none was compared.", "In our tests on oxides, the gap in r²SCAN with a U missed measured ones by 0.5 eV on average, and was about as often too wide as too narrow.", "r²SCAN+U can choose the wrong magnetic order, or give one to a crystal that really has none."], "values": {"formation_energy_eV_per_atom": -1.766, "energy_above_hull_meV_per_atom": 61, "band_gap_eV": 2.37, "gap_is_direct": false, "least_direct_gap_eV": 2.41, "density_g_per_cm3": 5.79, "volume_Å3_per_atom": 9.11, "magnetic_order": "antiferromagnetic", "kind_of_order_is_decided_in_this_method": true, "net_moment_μB_per_formula_unit": 0.0, "dimensions_of_bonding": 3, "is_polar": false, "nearest_neighbours_Å": {"Co–O": 1.91, "Cr–O": 1.95}, "neighbours": {"Co": "6 O (3 at 1.91 and 3 at 1.93 Å) [CoO₆ octahedron, angles 84 to 98°]", "Cr": "6 O (3 at 1.95 and 3 at 2.02 Å) [CrO₆ octahedron, angles 79 to 99°]", "O": "2 Co at 1.91 and 1.93 Å and 2 Cr at 1.95 and 2.02 Å"}, "shortest_distances_of_other_pairs_Å": {"Co–Cr": 2.6, "Co–Co": 2.82, "Cr–Cr": 2.84}, "lowest_mixture_of_other_formulas": [{"formula": "Co3O4", "space_group": "Fd-3m", "share_of_atoms": 0.35, "formation_energy_eV_per_atom": -1.309, "structure_is_from": "the Materials Project"}, {"formula": "CoCr2O4", "space_group": "Fd-3m", "share_of_atoms": 0.35, "formation_energy_eV_per_atom": -2.13, "structure_is_from": "the Materials Project"}, {"formula": "CrO2", "space_group": "P4_2/mnm", "share_of_atoms": 0.3, "formation_energy_eV_per_atom": -2.077, "structure_is_from": "the Materials Project"}], "energy_above_that_mixture_meV_per_atom": 61}, "structure": {"cell": {"a": 4.857, "c": 13.378}, "sites": [["Co", "6c", 0, 0, 0.1559], ["Cr", "6c", 0, 0, 0.3501], ["O", "18f", 0.007, 0.3087, 0.7523]], "relaxed_in": "r²SCAN+U (U = 2.3 eV on Co and 1 eV on Cr)", "before_relaxation": {"source": "a calculated one from the Open Quantum Materials Database", "space_group": "R-3", "cell": {"a": 4.915, "c": 13.271}, "sites": [["Co", "6c", 0, 0, 0.1554], ["Cr", "6c", 0, 0, 0.3521], ["O", "18f", 0.0086, 0.3066, 0.7527]]}}, "notes_on_the_results": {"notes": ["Through its 6 O, Co shares a face with 1 Cr, edges with 3 Co, and corners with 9 Cr. Through its 6 O, Cr shares a face with 1 Co, edges with 3 Cr, and corners with 9 Co.", "The relaxed crystal is itself among the listed phases, one built by analogy with a form of CoMnO₃.", "Occupations of the d shells' natural orbitals, out of 1 for each spin, with U = 2.3 eV on Co and 1 eV on Cr: Co, majority 0.99 × 3, 0.34 × 2 and minority 0.99 × 3, 0.31 × 2; Cr, majority 0.98, 0.96 × 2, 0.32 × 2 and minority 0.24 × 2, 0.10, 0.09 × 2.", "The band gap is indirect, from Γ to a point near k = (0.44, −0.36, 0.67). The least direct gap lies at a point near k = (0.02, 0, 0.07). Here k is in the reciprocal axes of the conventional cell."]}, "run_times": {"relaxation_and_ground_state": ["The learned potential PET-OMat, first guess at the structure, which DFT may not use (10 atoms): 10 s on 4 vCPUs (AMD EPYC).", "r²SCAN+U single point, 19 runs: from 5 s (10 atoms, 100 k-points, light settings) to 2.0 min (10 atoms, 100 k-points, spin-polarised) on 4 vCPUs (AMD EPYC), summing to 8.3 min.", "r²SCAN+U single point, 5 runs (20 atoms, spin-polarised, light settings): from 12 s (196 k-points) to 17 s (64 k-points) on 16 vCPUs (AMD EPYC), summing to 73 s.", "r²SCAN+U search for the lowest filling of the orbitals, 2 runs (10 atoms, 3×3×3 k-mesh, spin-polarised, light settings): 2.2 to 4.1 min each on 4 vCPUs (AMD EPYC).", "r²SCAN+U single point, 3 runs (10 atoms, 100 k-points, spin-polarised): 51 s to 1.7 min each on 4 vCPUs (AMD EPYC), summing to 3.5 min.", "r²SCAN+U relaxation, 2 runs (10 atoms, 100 k-points, spin-polarised, 6 steps): 17 to 23 s each on 4 vCPUs (AMD EPYC).", "r²SCAN+U single point with band energies, 2 runs (10 atoms, 432 k-points, spin-polarised): 14 s (bands at 22 k-points) and 17 s (bands at 139 k-points) on 16 vCPUs (AMD EPYC).", "r²SCAN+U single point with band energies (10 atoms, 432 k-points, bands at 7 k-points, spin-polarised): 27 s on 4 vCPUs (AMD EPYC).", "Together these used 1.8 vCPU-hours."]}}